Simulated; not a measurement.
{"formula": "MgAl2Se4", "space_group": "R-3m", "property": "point defect", "of": {"defect": "interstitial H"}, "method": {"name": "r²SCAN+rVV10 supercell at one k-point, searched from several starting structures in PBEsol, corrected for its size, and set against HSE06's band edges", "program": "VASP 6.6.1, with our DFT code for the band edges and the permittivity, and pydefect 0.10.1 for the correction", "known_error": "Hydrogen's levels were 0.07 eV from measured ones on average in eight semiconductors; formation energies were 0.5 eV off for Schottky and Frenkel pairs, nearly all in halides, and a like calculation of neutral oxygen vacancies was 0.8 eV off."}, "notes": ["Charges from +1 to −1 were calculated, in a supercell of 49 atoms whose images lie 10.3 Å apart. There, at one mean-value k-point, away from Γ, VASP relaxed twelve defect structures with PBEsol, and then, with r²SCAN+rVV10, the best at each charge that the defect held. A relaxation stops, often at its first step in the second functional, once it is predicted to gain under 4 meV more in the first or 8 meV in the second, and that gain is counted. One that runs out of steps may have up to 50 meV left. The size correction (after Kumagai and Oba) uses a static permittivity of 6.4 to 9.0 by axis.", "H₂ is taken as no richer than at 1000 K and 1 bar, and all else is at 0 K.", "Only its likeliest places were calculated, so a lower one may have been missed. Only the nearest neighbours are listed, so longer bonds may be left out.", "The remaining notes are on the crystal's structure and ground state.", "The gap in r²SCAN+rVV10 is typically 20 to 30% too narrow, by our tests."], "caution": "Some of these results are doubtful; see the notes after them.", "values": {"host_band_gap_eV": 2.08, "stable_charges": [1, -1], "transition_levels": [{"charges": "+1/-1", "above_valence_band_eV": 0.92, "below_conduction_band_eV": 1.16}], "formation_energy_with_fermi_level_at_valence_band_top_eV": {"+1": 0.51, "-1": 2.35}, "formation_energy_with_fermi_level_in_mid_gap_eV": 1.31, "growth_for_these_energies": {"favours_the_defect": "most", "chemical_potentials_from_elements_at_0_K_eV": {"H": -0.71}, "in_equilibrium_with": ["H₂ gas at 1000 K and 1 bar"]}}, "structure": {"cell": {"a": 3.875, "c": 38.693}, "sites": [["Mg", "3a", 0, 0, 0], ["Al", "6c", 0, 0, 0.2372], ["Se", "6c", 0, 0, 0.1234], ["Se", "6c", 0, 0, 0.2962]], "relaxed_in": "r²SCAN+rVV10", "starting_structure": "a calculated one from the Materials Project"}, "ground_state": {"method": "r²SCAN+rVV10", "program": "our DFT code", "energy_above_hull_meV_per_atom": 23, "magnetic_order": "none"}, "notes_on_the_results": {"notes": ["Aligned by the mean electrostatic potential, HSE06's valence-band top lies 0.32 eV below r²SCAN+rVV10's, and its conduction-band bottom 0.03 eV above r²SCAN+rVV10's, whose gap is 1.73 eV with the supercell's settings. Unless it is said below, a deep level stays put while those edges move, so its depth changes by that edge's shift.", "The level (+1/−1) takes more than one electron at once (negative U), and there the charge 0 lies 0.51 eV higher with its hole self-trapped (and its self-interaction taken out).", "At a charge of +1, it has 1 Se at 1.55 Å. At a charge of −1, it has 3 Al at 1.88 to 1.93 Å.", "These further numbers aren't settled. The distortion that traps the hole costs 0.39 eV, so that its light would peak at 1.28 eV.", "With the Fermi level at the valence-band top, the formation energy is 1.95 eV at a charge of 0. By these runs that charge is never stable.", "The remaining notes are on the crystal's structure and ground state.", "The crystal lies 23 meV per atom above another structure of this formula, one built by analogy with a form of ZnAl₂Se₄, in space group I-4."]}, "run_times": {"this_property": ["Our DFT code, r²SCAN single point, 2 runs (7 atoms): 10 s (256 k-points) and 11 s (64 k-points) on 4 vCPUs.", "Our DFT code, r²SCAN single point with band energies, 3 runs (7 atoms): from 6 s (128 k-points, bands at 4 k-points) to 9 s (64 k-points, bands at 59 k-points) on 4 vCPUs, summing to 23 s.", "Our DFT code, HSE06 single point with band energies (7 atoms, 64 k-points, bands at 2 k-points): 21 s on 16 vCPUs (AMD EPYC).", "Our DFT code, r²SCAN DFPT Γ-point phonons, permittivity and Born charges with their ground state (7 atoms, 98 k-points, 392-point k-mesh for the density and further k-points of its own for the field's response): 3.4 min on 4 vCPUs (Intel Xeon Platinum 8259CL).", "pydefect, finite-size charge corrections, 18 runs: 2 to 3 s each on 4 vCPUs (Intel Xeon), summing to 38 s.", "Its runs, timed or not, include those on the perfect crystal, and any on an element, but not those behind its hull of competing phases."]}}